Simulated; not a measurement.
{"formula": "CaY2Ga6", "space_group": "P6/mmm", "property": "relaxed structure and formation energy", "method": {"name": "r²SCAN", "program": "dft", "known_error": "On alloys and other crystals with few anions or none in our tests, it missed measured formation enthalpies by 0.05 eV per atom and volumes by 1.5% on average. Its competing phases and elements may have used any of our builds. Put on one zero, their energies agreed within 0.13 meV per atom in nine of ten, but about one magnetic run in fifty ended in another state."}, "notes": ["A learned potential took the relaxation's first steps, and DFT finished it. No distortion of lower symmetry was looked for, except any that an order of spins or orbitals brings, so the crystal may be unstable against one.", "The hull is built from a list of measured and predicted phases of these elements, in the same method. Most of those were relaxed by a learned potential and then loosely by DFT, which in a few left the potential's cell as it was.", "In our tests the cohesive energies of 22 transition metals missed by 0.4 eV per atom on average, and a compound carries its elements' errors in proportion.", "The states at the Fermi level are averaged over about 0.1 eV.", "The formation energy is relative to fcc Ca, hcp Y (ferromagnetic in r²SCAN, unlike the real metal; the moments lower that metal by about 40 meV per Y atom) and α-Ga.", "Our list of phases has no other structure of this formula, so none was compared."], "values": {"formation_energy_eV_per_atom": -0.699, "energy_above_hull_meV_per_atom": 16, "cohesive_energy_eV_per_atom": 3.74, "band_gap_eV": 0.0, "states_at_fermi_level_per_eV_per_atom": 0.37, "unenhanced_sommerfeld_coefficient_mJ_per_K2_per_mol_of_atoms": 0.87, "density_g_per_cm3": 5.49, "volume_Å3_per_atom": 21.4, "magnetic_order": "none", "dimensions_of_bonding": 3, "is_polar": false, "nearest_neighbours_Å": {"Ga–Ga": 2.4, "Y–Ga": 3.21, "Ca–Ga": 3.22}, "neighbours": {"Ca": "12 Ga at 3.22 Å", "Y": "12 Ga at 3.21 Å", "Ga": "3 Ga (1 at 2.40 and 2 at 2.43 Å), 4 Y at 3.21 Å and 2 Ca at 3.22 Å"}, "lowest_mixture_of_other_formulas": [{"formula": "YGa2", "space_group": "P6/mmm", "share_of_atoms": 0.667, "formation_energy_eV_per_atom": -0.773, "structure_is_from": "the Materials Project"}, {"formula": "CaGa2", "space_group": "P6_3/mmc", "share_of_atoms": 0.333, "formation_energy_eV_per_atom": -0.601, "structure_is_from": "the Materials Project"}], "energy_above_that_mixture_meV_per_atom": 16}, "structure": {"cell": {"a": 7.262, "c": 4.217}, "sites": [["Ca", "1a", 0, 0, 0], ["Y", "2c", "1/3", "2/3", 0], ["Ga", "6k", 0.3348, 0, 0.5]], "relaxed_in": "r²SCAN", "before_relaxation": {"source": "a calculated one from the Alexandria database", "space_group": "P6/mmm", "cell": {"a": 7.334, "c": 4.207}, "sites": [["Ca", "1a", 0, 0, 0], ["Y", "2c", "1/3", "2/3", 0], ["Ga", "6k", 0.3351, 0, 0.5]]}}, "notes_on_the_results": {"notes": ["The relaxed crystal is itself among the listed phases, one from Alexandria.", "No lower state came from starting with parallel or opposed spins."]}, "run_times": {"relaxation_and_ground_state": ["The learned potential PET-MAD, first guess at the structure, which DFT may not use (9 atoms): 17 s on 4 vCPUs (AMD EPYC).", "r²SCAN single point, 10 runs: from 7 s (9 atoms, 225 k-points, light settings) to 28 s (18 atoms, 5×5×5 k-mesh, spin-polarised, light settings) on 4 vCPUs, summing to 2.6 min.", "r²SCAN single point (18 atoms, 162 k-points, spin-polarised, light settings): 18 s on 16 vCPUs (AMD EPYC).", "r²SCAN relaxation (9 atoms, 225 k-points, 5 steps): 14 s on 4 vCPUs (AMD EPYC).", "r²SCAN single point with band energies (9 atoms, 360 k-points, bands at 120 k-points): 8 s on 16 vCPUs (AMD EPYC).", "Together these used 20 vCPU-minutes."]}}